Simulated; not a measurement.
{"formula": "CuZnF6", "space_group": "R-3", "property": "band gap", "method": {"name": "HSE06, without phonons or spin–orbit coupling", "program": "dft", "known_error": "In our tests HSE06 and r²SCAN disagreed on which magnets are half-metals, as on Co₂MnSi and Co₂FeSi, and we have no test of one spin's gap against measurement."}, "notes": ["HSE06 exaggerates a metal's splitting of the spins, and can make a half-metal of one that really has no such gap, or no moments.", "The calculation keeps the crystal's symmetry, so it could miss a gap that needs orbitals or charges to order, or atoms to pair.", "The remaining notes are on the crystal's structure and ground state.", "Without a U, r²SCAN can turn an insulating oxide or halide with moments into a metal.", "r²SCAN can give a metal moments that are too large, or that the real one lacks, and can choose the wrong order."], "caution": "The crystal's structure or ground state is in some doubt; see the notes after the results.", "structure": {"cell": {"a": 4.955, "c": 13.111}, "sites": [["Cu", "3a", 0, 0, 0], ["Zn", "3b", 0, 0, 0.5], ["F", "18f", 0.0121, 0.3862, 0.7477]], "relaxed_in": "r²SCAN", "starting_structure": "a calculated one from the Alexandria database"}, "values": {"band_gap_eV": 0.0, "gap_of_one_spin_eV": 3.5, "sizes_of_the_largest_moments_within_atomic_spheres_μB": {"Cu": 1.07, "Zn": 0.14}}, "ground_state": {"method": "r²SCAN", "program": "dft", "energy_above_hull_meV_per_atom": 33, "band_gap_eV": 0.0, "magnetic_order": "ferromagnetic"}, "notes_on_the_results": {"notes": ["It is a half-metal in HSE06: the minority spin has a gap of 3.50 eV, with the Fermi level about 1.0 eV above the gap's lower edge.", "In r²SCAN it is a half-metal too.", "The remaining notes are on the crystal's structure and ground state.", "The Cu ions lie on a symmetry axis and, by a rough count from the net moment, may have their d level partly filled, and no run started from a Jahn–Teller distortion that alternates from ion to ion. So r²SCAN could have missed a gap that needs such a distortion, or an order of the orbitals or charges."]}, "run_times": {"this_property": ["HSE06 single point with band energies, 2 runs (8 atoms, 196 k-points, bands at 7 k-points, spin-polarised): 2.7 to 3.3 min each on 16 vCPUs (AMD EPYC).", "PBEsol+U single point, 6 runs (8 atoms, 3×3×3 k-mesh, spin-polarised): 4 to 12 s each on 4 vCPUs, summing to 42 s.", "PBEsol+U search for the lowest filling of the orbitals (8 atoms, 3×3×3 k-mesh, spin-polarised, light settings): 10 s on 4 vCPUs (AMD EPYC).", "Together these used 99 vCPU-minutes."]}}